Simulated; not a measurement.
{"formula": "CoPd3In2Se6", "space_group": "P-3m1", "property": "plasma frequency and Fermi velocity", "method": {"name": "r²SCAN", "program": "The DFT code and BoltzTraP2 26.3.1", "known_error": "In our tests on 28 metals, its plasma frequencies missed the measured ones by 13% in the median and were mostly too high, most of all in the magnets Fe and FeSn, at 1.7 and 2.6 times the measured."}, "notes": ["BoltzTraP2 interpolated the bands from 100 irreducible k-points. The sums over the Fermi surface are at 300 K, without spin–orbit coupling. The plasma frequency is Drude's, unscreened. All electrons are taken to have one mean free path λ, which isn't calculated. Correlations that make electrons heavier are left out."], "structure": {"cell": {"a": 7.297, "c": 5.335}, "sites": [["Co", "1a", 0, 0, 0], ["Pd", "3e", 0.5, 0, 0], ["In", "2d", "1/3", "2/3", 0.3583], ["Se", "6i", 0.1639, 0.8361, 0.7603]], "relaxed_in": "r²SCAN", "starting_structure": "a calculated one, made by putting other elements into a structure from the Materials Project or the Crystallography Open Database and relaxing it with the learned potential PET-OMat"}, "values": {"plasma_frequency_eV": 2.77, "rms_fermi_velocity_1e5_m_per_s": 5.51, "resistivity_times_mean_free_path_1e-16_ohm_m2": 36.1, "lowest_plasma_frequency_eV": 2.63, "highest_plasma_frequency_eV": 2.85, "resistivity_times_mean_free_path_along_best_axis_1e-16_ohm_m2": 34.7, "resistivity_times_mean_free_path_along_worst_axis_1e-16_ohm_m2": 39.2}, "ground_state": {"method": "r²SCAN", "program": "dft", "energy_above_hull_meV_per_atom": 58, "magnetic_order": "none"}, "notes_on_the_results": {"notes": ["The plasma frequency is 2.85 eV in the ab plane and 2.63 along c, with a root mean square of 2.77. On their own k-mesh, these sums have 0.20 states per eV and atom at the Fermi level.", "The resistivity times λ is 34.7 × 10⁻¹⁶ Ω m² in the ab plane and 39.2 along c, with a harmonic mean of 36.1."]}, "run_times": {"this_property": ["r²SCAN single point with band energies, 3 runs (12 atoms, 243 k-points): from 7 s (bands at 53 k-points) to 27 s (bands at 320 k-points) on 16 vCPUs, summing to 47 s.", "BoltzTraP2, band interpolation and Boltzmann transport, 2 runs (12 atoms, 4 bands): 2 s (53 irreducible k-points) and 2 s (100 irreducible k-points) on 4 vCPUs (AMD EPYC).", "Together these used 13 vCPU-minutes."]}}